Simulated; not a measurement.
{"formula": "Zn3Sn2O7", "space_group": "Cmc2_1", "property": "Mössbauer parameters", "of": {"nucleus": "119Sn"}, "method": {"name": "r²SCAN", "program": "dft", "known_error": "In our tests its isomer shifts missed 27 measured ones by 0.12 mm/s on average, and its splittings were typically a quarter off, and too large for tin(II)."}, "notes": ["The parameters are for atoms at rest. Velocities are for the γ ray of 23.87 keV. The splitting has the sign of eQVzz, for the excited level's tabulated quadrupole moment Q of −132 mb (Stone, IAEA, INDC(NDS)-0833, 2021).", "The isomer shift is against CaSnO₃ or SnO₂, from the density at the nucleus by a straight line that is fitted to the measured shifts of 27 sites. How well it ranks similar crystals hasn't been tested.", "Spin–orbit coupling is left out, which can move the gradients at and beside Sn. In our tests it moved some heavy elements' by next to nothing, and Bi's in Bi₂Se₃ by over half.", "The remaining notes are on the crystal's structure and ground state.", "The gap of an oxide of Zn, Cd, In or tetravalent Sn in r²SCAN is often half the real one."], "structure": {"cell": {"a": 18.785, "b": 5.327, "c": 5.312}, "sites": [["Zn", "4a", 0, 0.2465, 0], ["Zn", "8b", 0.2045, 0.2764, 0.0667], ["Sn", "8b", 0.1038, 0.2473, 0.5294], ["O", "4a", 0, 0.1204, 0.6242], ["O", "8b", 0.0745, 0.4185, 0.2014], ["O", "8b", 0.1358, 0.0826, 0.8558], ["O", "8b", 0.2056, 0.3692, 0.4386]], "relaxed_in": "r²SCAN", "starting_structure": "a calculated one from the Alexandria database"}, "values": {"sites": {"Sn": {"isomer_shift_mm_per_s": 0.14, "quadrupole_splitting_mm_per_s": -0.59, "Vzz_1e21_V_per_m2": 6.54, "asymmetry": 0.74, "Vzz_axis": "at 75° to its shortest bond (to O)"}}}, "ground_state": {"method": "r²SCAN", "program": "dft", "energy_above_hull_meV_per_atom": 55, "magnetic_order": "none"}, "notes_on_the_results": {"notes": ["By Löwdin's projections, Sn's valence shell holds 0.84 s and 1.54 p electrons, of which the p orbital along the axis of Vzz holds 0.50 electrons, and the two across it 0.52 each on average. These counts move charge from anions to cations, so they compare only between sites with like neighbours, and to about 0.03 electron. In our tests an imbalance of under 0.2 electron followed the gradient poorly. In a few test crystals an s electron was worth about +3.6 mm/s of shift, and a p electron −0.4."]}, "run_times": {"this_property": ["r²SCAN single point with electric field gradients (24 atoms, 144 k-points): 41 s on 4 vCPUs (AMD EPYC).", "r²SCAN single point (24 atoms, 144 k-points): 52 s on 4 vCPUs (AMD EPYC).", "Together these used 6.2 vCPU-minutes."]}}